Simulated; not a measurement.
{"formula": "SnTa2O6", "space_group": "C2/c", "property": "surface energy and band edges", "of": {"face": "(0 0 1)", "termination": "O, with O at 0.12 Å and O at 0.42 Å beneath it as cut"}, "method": {"name": "r²SCAN on a slab, with HSE06 for the band edges that are marked so", "program": "dft", "known_error": "In our tests on ten faces, ionisation energies were on average 0.4 eV off in HSE06 and 0.8 in r²SCAN, and up to 1.1 and 1.7 too low (MgO), and seven faces' affinities 0.3 and 0.4 eV off on average, and up to 0.9 and 1.2; the surface energy is untested."}, "notes": ["The cut breaks 9.5 Ta–O (1.99 to 2.14 Å) and 4.8 Sn–O (2.38 Å) bonds per nm², for the two new faces together.", "The slab is bare and stoichiometric. A learned potential (PET-OMat) chose its cut and starting positions, from which r²SCAN relaxed it, with its middle held. A reconstruction may have been missed.", "The values leave out spin–orbit coupling.", "The remaining notes are on the crystal's structure and ground state.", "The gap in r²SCAN is typically 20 to 30% too narrow, by our tests."], "caution": "Some of these results are doubtful; see the notes after them.", "structure": {"cell": {"a": 17.264, "b": 4.87, "c": 5.556, "beta": 91.38}, "sites": [["Sn", "4e", 0, 0.2289, 0.25], ["Ta", "8f", 0.1699, 0.2434, 0.6635], ["O", "8f", 0.073, 0.08, 0.5945], ["O", "8f", 0.1442, 0.4594, 0.9279], ["O", "8f", 0.2188, 0.062, 0.3515]], "relaxed_in": "r²SCAN", "starting_structure": "a calculated one from the Materials Project", "slab": {"atoms": 108, "thickness_A": 16.7, "surface_cell": {"a": 8.97, "b": 9.74, "gamma": 105.8}}}, "values": {"surface_energy_J_per_m2": 0.86, "ionisation_energy_eV": 6.65, "electron_affinity_eV": 4.2, "ionisation_energy_hse06_eV": 6.98, "electron_affinity_hse06_eV": 3.92, "gap_at_face_eV": 2.45, "tensile_surface_stress_averaged_over_directions_N_per_m": 0.0, "outer_atoms_move_out_from_slab_middle_A": {"O": -0.14}}, "ground_state": {"method": "r²SCAN", "program": "dft", "energy_above_hull_meV_per_atom": 0, "magnetic_order": "none"}, "notes_on_the_results": {"notes": ["Relaxing forms new Ta–O bonds of 2.06 Å in place of severed ones, and doubles the face's cell.", "It moves O atoms by up to 1.9 Å, so the values are of a face that has rearranged, and may no longer end as it was cut.", "The surface stress isn't converged with thickness: a thinner slab gives 0.4 N/m.", "The remaining notes are on the crystal's structure and ground state.", "The crystal's relaxation began in space group Cc with 18 atoms in the primitive cell, and ended within 0.03 Å of the higher symmetry of space group C2/c."]}, "run_times": {"this_property": ["The learned potential PET-OMat, first guess at the structure, which DFT may not use (18 atoms): 10 s on 4 vCPUs (AMD EPYC).", "The learned potential PET-OMat, screening and relaxations of candidate slabs, 3 runs (at most 128 atoms): from 2.5 min (1 face) to 10 min (15 faces) on 16 vCPUs (Intel Xeon), summing to 16 min.", "r²SCAN relaxation in a fixed cell, 6 runs (cell with vacuum): from 43 s (54 atoms, 12 k-points, 3 steps) to 25 min (108 atoms, 4 k-points, 14 steps) on 16 vCPUs, summing to 41 min.", "r²SCAN single point, 10 runs: from 6 s (36 atoms, 9 k-points, cell with vacuum) to 2.2 min (90 atoms, 12 k-points, cell with vacuum) on 16 vCPUs, summing to 7.4 min.", "r²SCAN single point, 2 runs (18 atoms): 8 s (60 k-points) and 10 s (72 k-points) on 4 vCPUs (AMD EPYC).", "r²SCAN single point with band energies, 3 runs (cell with vacuum): from 53 s (54 atoms, 20 k-points, bands at 38 k-points) to 3.7 min (108 atoms, 9 k-points, bands at 17 k-points) on 16 vCPUs (AMD EPYC), summing to 7.5 min.", "r²SCAN single point with band energies (18 atoms, 36 k-points, bands at 1 k-point): 6 s on 4 vCPUs (AMD EPYC).", "HSE06 single point with band energies (18 atoms, 36 k-points, bands at 3 k-points): 53 s on 16 vCPUs (AMD EPYC).", "HSE06 single point, 2 runs (cell with vacuum): 5.9 min (36 atoms, 9 k-points) and 25 min (54 atoms, 6 k-points) on 16 vCPUs (AMD EPYC).", "HSE06 single point (72 atoms, 4 k-points, cell with vacuum): 14 min on 32 vCPUs (AMD EPYC).", "Together these used 35 vCPU-hours.", "These runs were for 3 cuts of its faces together."]}}